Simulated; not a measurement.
{"material": "amorphous SiO₂/largely crystalline HfO₂ with an oxide layer of 75% Lu and 25% Be", "family": "dipole layers between amorphous silica and largely crystalline hafnia", "design": {"dopant": "Lu", "codopant": "Be", "share": 25}, "added_cations_1e14_per_cm2": {"Be": 1.81, "Lu": 5.44}, "method": "Learned potentials made this structure. NEP89 quenched the two films, and PET-MAD relaxed them, and then, with every mass set to 25 u, melted the middle of the stack at 5000 K, held it at 3200 K for 4.5 ps, cooled it to 1400 K in 9 ps and then to 100 K, and relaxed it. r²SCAN at 500 eV (PAW, Γ point, dipole correction) then relaxed it for up to 12 steps, towards 0.12 eV/Å. Atoms tagged 0 stayed where the potentials put them, and those tagged 2 moved as one body. The undoped stacks' and crystalline oxides' values were calculated beforehand in the DFT code, with the same PAW files. A threshold shift is the vacuum step of a blank, which is the same stack with a layer of HfO₂, less this stack's.", "check_against_measurements": "This method missed its check: for six elements, differences between mean shifts were 0.32 V off, where 0.25 was allowed and predicting no change gives 0.44. That supports a large change's direction, and not its size. The other quantities are unchecked. No measured shift was compared for Be. No measured shift was compared for Lu.", "limits": "There is no silicon channel, gate metal or fixed charge, and the layer was put at the interface by hand. The potentials have no explicit long-range electrostatics. PET-MAD's energies favour large dipoles more than r²SCAN's do, so it probably exaggerates differences between layers. The slab's free faces can set its gap. The melt's height is fixed by an assumed volume for each oxide, which the added thickness mostly repeats.", "note": "This is one small glass. Its step scatters from glass to glass by 0.6 to 1.2 V, depending on the layer, so only the mean of many is a prediction. A state's shares are as the DFT code divides it among the atoms, and another division would give other shares.", "zero_of_the_shifts": "The blank only adds HfO₂ to HfO₂, which should shift nothing, yet its vacuum step lies 0.26 ± 0.05 V from that of the stack with no layer, for an unknown cause. So the zero of these shifts is unsure by about that much, and those from the blank were mostly more negative than the measured ones. This layer's mean shift is negative from the blank and positive from the stack with no layer, so the calculation doesn't show which way it moves a threshold.", "threshold_shift_of_all_cells_V": {"mean": -0.246, "standard_error": 0.077, "cells": 128, "mean_from_the_stack_with_no_layer": 0.019}, "r2SCAN": {"vacuum_step_hafnia_less_silica_eV": -1.278, "slab_gap_eV": 4.393, "highest_filled_state_shares": {"Si": 0.02, "O": 0.92, "Hf": 0.01, "Be": 0.0, "Lu": 0.05}, "lowest_empty_state_shares": {"Si": 0.0, "O": 0.42, "Hf": 0.57, "Be": 0.0, "Lu": 0.01}, "threshold_shift_V": 0.657, "largest_force_left_eV_per_angstrom": 0.078, "dopants": {"Be": {"effective_coordination_number": 3.33, "oxygen_bond_angstrom": 1.621, "share_of_its_oxygens_on_Si": 0.43, "share_of_its_oxygens_on_Hf": 0.86}, "Lu": {"effective_coordination_number": 5.92, "oxygen_bond_angstrom": 2.238, "share_of_its_oxygens_on_Si": 0.61, "share_of_its_oxygens_on_Hf": 0.57}}, "Si_O_Si_bridges": 40, "oxygens_on_one_Si": 17, "O_O_bonds": 0}, "structure_from_the_learned_potentials": {"cell_angstrom": [10.5, 10.5, 29.0], "elements": "Si O O Si Si O O O O Si O O O Si O Si O Si O O O O Si O Si Si Si Si O O Si O O O Si Si Si Si O O O O Si O O O Si O O O O O O O O Si O O O O O O O O O Si O Si O Si O Si O O O Hf O O Hf O Hf Hf Hf O O Hf Hf O Hf O O O Hf O Hf O O O O O Hf Hf O O Hf O Hf O O O O O O Hf Hf O O Hf O O O O O Hf O Hf O O O Hf O Hf O O O Hf Hf O O Hf O O O O Be O O Lu O Lu O O O O O Lu O Be O O Lu Lu Lu", "tags": "0111101011101010110111000111001100110100100001010011111111011110001000012122112121212112222112111121222122111121111221221211222222122112121121211111111111111111111", "positions_angstrom": [[6.169, 8.598, 8.611], [5.68, 2.877, 13.83], [9.834, 3.154, 9.774], [9.137, 10.074, 11.065], [8.009, 5.846, 11.939], [3.147, 6.063, 6.851], [4.768, 7.042, 12.032], [7.966, 6.501, 6.108], [3.117, 9.085, 11.122], [6.812, 9.613, 12.908], [7.473, 0.206, 13.868], [3.481, 0.656, 8.271], [6.464, 5.4, 12.003], [1.668, 5.991, 7.542], [7.7, 9.6, 11.537], [1.436, 3.488, 6.242], [10.169, 2.742, 12.406], [1.564, 1.104, 16.218], [7.749, 8.847, 8.802], [6.198, 4.749, 15.562], [5.016, 1.255, 10.277], [8.206, 5.985, 13.575], [9.06, 3.06, 6.588], [9.16, 4.525, 7.232], [2.323, 1.757, 8.459], [10.267, 3.776, 11.208], [4.84, 5.339, 11.476], [2.048, 5.858, 10.48], [2.502, 4.258, 5.229], [5.231, 5.897, 5.451], [8.725, 7.782, 9.571], [8.05, 7.061, 10.855], [0.892, 1.212, 8.98], [1.892, 6.64, 9.021], [4.598, 8.529, 11.34], [6.454, 3.137, 15.258], [6.396, 6.218, 6.595], [9.323, 5.978, 14.818], [6.425, 4.864, 7.532], [9.197, 1.808, 7.621], [5.297, 9.626, 12.325], [5.918, 7.503, 7.451], [6.14, 3.351, 6.956], [2.119, 2.193, 6.906], [5.834, 2.175, 8.025], [2.96, 2.743, 9.605], [3.899, 4.96, 5.879], [3.58, 2.396, 12.245], [10.445, 3.09, 5.648], [4.702, 3.563, 6.206], [1.929, 10.045, 15.804], [3.033, 1.668, 16.713], [3.616, 5.607, 10.415], [1.176, 4.542, 10.844], [5.386, 8.228, 9.947], [4.166, 2.574, 10.724], [5.157, 3.837, 10.768], [8.965, 0.712, 9.966], [7.493, 2.953, 6.073], [0.765, 1.023, 17.706], [1.662, 6.811, 11.77], [9.892, 8.748, 10.303], [9.044, 5.064, 16.087], [9.209, 6.753, 8.439], [0.376, 6.528, 6.621], [5.028, 0.92, 8.69], [10.154, 10.399, 12.268], [9.854, 1.72, 9.104], [5.696, 10.062, 8.19], [9.309, 6.097, 6.991], [1.32, 4.409, 7.602], [4.131, 3.292, 13.495], [7.401, 10.247, 21.953], [5.745, 8.935, 20.132], [2.147, 2.512, 23.719], [5.652, 3.883, 22.243], [5.376, 6.488, 19.455], [9.209, 7.518, 15.397], [3.903, 6.467, 23.346], [2.086, 9.183, 20.14], [2.151, 3.882, 22.246], [7.38, 10.097, 19.299], [9.15, 9.133, 22.246], [7.43, 8.398, 18.141], [5.654, 5.321, 23.769], [7.432, 2.712, 19.645], [0.294, 7.839, 19.619], [7.4, 7.721, 21.762], [0.403, 6.468, 23.346], [0.398, 7.72, 21.761], [9.151, 7.763, 23.719], [3.754, 9.7, 18.161], [2.223, 0.283, 18.89], [5.653, 0.072, 23.769], [2.165, 5.725, 17.562], [9.374, 10.125, 15.791], [7.268, 5.578, 18.257], [0.504, 8.714, 17.879], [2.148, 7.762, 23.721], [8.669, 1.088, 19.316], [2.15, 9.132, 22.247], [7.403, 6.468, 23.345], [3.896, 7.72, 21.763], [7.143, 0.302, 17.324], [0.401, 1.219, 23.344], [0.401, 10.246, 21.955], [9.209, 4.767, 18.069], [5.583, 3.48, 20.15], [0.225, 5.58, 14.118], [8.069, 3.122, 17.785], [0.397, 2.47, 21.759], [1.618, 6.944, 16.036], [1.134, 8.342, 13.845], [0.28, 8.696, 15.875], [7.376, 7.103, 19.616], [9.151, 0.071, 23.769], [3.894, 2.47, 21.76], [5.497, 5.77, 17.323], [0.403, 4.997, 21.956], [2.152, 0.07, 23.77], [3.348, 1.699, 19.39], [5.648, 2.513, 23.715], [3.84, 7.124, 17.627], [3.951, 7.908, 19.533], [2.154, 5.32, 23.771], [3.902, 1.219, 23.344], [9.148, 2.513, 23.715], [3.901, 4.996, 21.956], [5.649, 7.763, 23.717], [9.151, 3.884, 22.243], [5.883, 1.096, 19.362], [7.402, 1.22, 23.342], [3.9, 10.246, 21.956], [8.944, 3.93, 20.094], [0.678, 4.525, 17.87], [5.65, 9.134, 22.245], [5.093, 0.785, 17.373], [7.397, 2.472, 21.759], [3.753, 4.528, 17.175], [1.93, 6.542, 13.857], [9.152, 5.322, 23.769], [9.397, 6.477, 19.282], [7.402, 4.999, 21.953], [6.851, 8.263, 13.812], [3.74, 3.13, 16.264], [9.149, 4.912, 11.409], [3.745, 7.105, 14.497], [3.726, 8.544, 16.017], [5.894, 7.282, 16.104], [9.363, 1.443, 13.837], [9.008, 8.923, 20.153], [5.402, 2.526, 16.416], [3.251, 3.373, 14.809], [5.213, 9.996, 15.894], [2.049, 6.679, 19.376], [5.761, 6.442, 14.059], [4.131, 4.875, 12.952], [4.555, 2.249, 20.185], [0.425, 1.788, 15.326], [7.933, 2.482, 15.218], [1.224, 8.923, 11.782], [9.09, 1.404, 17.062], [7.322, 9.075, 15.833]]}, "structure_after_r2SCAN": {"cell_angstrom": [10.5, 10.5, 29.0], "elements": "Si O O Si Si O O O O Si O O O Si O Si O Si O O O O Si O Si Si Si Si O O Si O O O Si Si Si Si O O O O Si O O O Si O O O O O O O O Si O O O O O O O O O Si O Si O Si O Si O O O Hf O O Hf O Hf Hf Hf O O Hf Hf O Hf O O O Hf O Hf O O O O O Hf Hf O O Hf O Hf O O O O O O Hf Hf O O Hf O O O O O Hf O Hf O O O Hf O Hf O O O Hf Hf O O Hf O O O O Be O O Lu O Lu O O O O O Lu O Be O O Lu Lu Lu", "tags": "0111101011101010110111000111001100110100100001010011111111011110001000012122112121212112222112111121222122111121111221221211222222122112121121211111111111111111111", "positions_angstrom": [[6.169, 8.598, 8.611], [5.74, 3.019, 13.795], [9.859, 3.168, 9.743], [9.155, 10.076, 11.048], [8.032, 5.849, 11.93], [3.147, 6.063, 6.851], [4.726, 7.1, 12.066], [7.966, 6.501, 6.108], [3.167, 9.152, 11.043], [6.841, 9.685, 12.866], [7.521, 0.298, 13.787], [3.481, 0.656, 8.271], [6.464, 5.479, 12.002], [1.668, 5.991, 7.542], [7.715, 9.599, 11.493], [1.436, 3.488, 6.242], [10.301, 2.732, 12.357], [1.686, 1.264, 16.157], [7.749, 8.847, 8.802], [6.324, 4.871, 15.541], [5.024, 1.272, 10.276], [8.273, 6.039, 13.553], [9.06, 3.06, 6.588], [9.16, 4.525, 7.232], [2.323, 1.757, 8.459], [10.299, 3.784, 11.175], [4.837, 5.381, 11.489], [2.077, 5.888, 10.473], [2.502, 4.258, 5.229], [5.231, 5.897, 5.451], [8.74, 7.796, 9.558], [8.119, 7.059, 10.853], [0.892, 1.212, 8.98], [1.892, 6.64, 9.021], [4.625, 8.567, 11.328], [6.554, 3.272, 15.204], [6.396, 6.218, 6.595], [9.434, 6.12, 14.752], [6.425, 4.864, 7.532], [9.197, 1.808, 7.621], [5.32, 9.684, 12.297], [5.918, 7.503, 7.451], [6.14, 3.351, 6.956], [2.119, 2.193, 6.906], [5.834, 2.175, 8.025], [2.964, 2.742, 9.614], [3.899, 4.96, 5.879], [3.606, 2.421, 12.271], [10.445, 3.09, 5.648], [4.702, 3.563, 6.206], [2.058, 10.205, 15.742], [3.154, 1.773, 16.751], [3.648, 5.648, 10.394], [1.18, 4.594, 10.824], [5.431, 8.203, 9.963], [4.174, 2.588, 10.736], [5.154, 3.862, 10.81], [8.964, 0.728, 9.973], [7.493, 2.953, 6.073], [0.876, 1.178, 17.64], [1.72, 6.862, 11.747], [9.912, 8.772, 10.262], [9.192, 5.285, 16.079], [9.209, 6.753, 8.439], [0.376, 6.528, 6.621], [5.028, 0.92, 8.69], [10.168, 10.396, 12.253], [9.854, 1.72, 9.104], [5.696, 10.062, 8.19], [9.309, 6.097, 6.991], [1.32, 4.409, 7.602], [4.162, 3.353, 13.496], [7.554, 10.492, 21.887], [5.903, 9.16, 20.07], [2.3, 2.756, 23.653], [5.804, 4.128, 22.178], [5.521, 6.714, 19.402], [9.336, 7.692, 15.239], [4.056, 6.711, 23.28], [2.226, 9.436, 20.056], [2.304, 4.126, 22.18], [7.542, 10.283, 19.238], [9.303, 9.378, 22.18], [7.594, 8.568, 18.089], [5.807, 5.566, 23.704], [7.576, 2.916, 19.572], [0.442, 8.06, 19.547], [7.553, 7.966, 21.696], [0.556, 6.713, 23.28], [0.551, 7.965, 21.696], [9.304, 8.007, 23.653], [3.934, 9.896, 18.113], [2.401, 0.536, 18.798], [5.806, 0.316, 23.703], [2.318, 5.893, 17.543], [9.53, 10.286, 15.658], [7.405, 5.732, 18.264], [0.608, 8.841, 17.764], [2.301, 8.006, 23.655], [8.81, 1.29, 19.261], [2.303, 9.377, 22.182], [7.556, 6.712, 23.28], [4.049, 7.965, 21.697], [7.322, 0.442, 17.246], [0.554, 1.463, 23.278], [0.554, 10.49, 21.89], [9.375, 4.962, 18.053], [5.723, 3.706, 20.077], [0.331, 5.721, 14.045], [8.25, 3.313, 17.724], [0.55, 2.714, 21.694], [1.698, 7.036, 15.993], [1.36, 8.441, 13.807], [0.428, 8.834, 15.764], [7.53, 7.292, 19.575], [9.304, 0.316, 23.704], [4.048, 2.714, 21.694], [5.647, 5.934, 17.308], [0.556, 5.242, 21.891], [2.305, 0.315, 23.704], [3.465, 1.952, 19.379], [5.801, 2.757, 23.649], [3.978, 7.298, 17.579], [4.091, 8.127, 19.466], [2.307, 5.564, 23.705], [4.054, 1.463, 23.278], [9.301, 2.757, 23.649], [4.054, 5.241, 21.89], [5.802, 8.007, 23.652], [9.304, 4.128, 22.178], [6.052, 1.298, 19.273], [7.555, 1.464, 23.276], [4.053, 10.49, 21.89], [9.087, 4.139, 20.047], [0.844, 4.7, 17.897], [5.804, 9.378, 22.179], [5.291, 0.909, 17.298], [7.55, 2.717, 21.693], [3.895, 4.672, 17.16], [2.088, 6.596, 13.834], [9.305, 5.566, 23.704], [9.55, 6.684, 19.242], [7.555, 5.243, 21.888], [6.918, 8.346, 13.771], [3.871, 3.262, 16.286], [9.106, 4.834, 11.418], [3.866, 7.141, 14.585], [3.849, 8.713, 15.967], [6.076, 7.413, 16.09], [9.447, 1.469, 13.806], [9.172, 9.149, 20.09], [5.515, 2.665, 16.374], [3.321, 3.415, 14.837], [5.374, 10.124, 15.823], [2.2, 6.907, 19.333], [5.854, 6.531, 14.054], [4.084, 4.937, 12.95], [4.67, 2.521, 20.14], [0.555, 1.952, 15.263], [8.026, 2.602, 15.156], [1.284, 8.961, 11.737], [9.228, 1.572, 17.0], [7.478, 9.183, 15.764]]}, "run_times": ["melt and quench of 2 cells with the learned potential PET-MAD, 64 runs (163 atoms): 2,660 to 5,688 s each on 4 vCPUs (AMD EPYC, Intel Xeon).", "r²SCAN relaxation, 128 runs (163 atoms): 134 to 571 s each on 16 vCPUs (AMD EPYC, Intel Xeon).", "HSE06 single point, 4 runs (163 atoms): 427 to 854 s each on 16 vCPUs (AMD EPYC, Intel Xeon)."]}